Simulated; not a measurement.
{"formula": "Ag2WO4", "space_group": "Pnnm", "property": "electric field gradients and quadrupole couplings", "method": {"name": "r²SCAN", "program": "dft", "known_error": "In our tests on 74 crystals, 83 quadrupole couplings of various elements lay typically 10% from the measured ones, and within 25% four times in five, though small ones can be far off."}, "notes": ["The gradients are for atoms at rest. Vzz is the tensor's principal value of largest size. A coupling is the size of eQVzz/h, for the isotope's tabulated quadrupole moment Q (Stone, IAEA, INDC(NDS)-0833, 2021). A site's number counts its element's sites in the structure's order.", "Spin–orbit coupling is left out, which can move the gradients at and beside W. In our tests it moved some heavy elements' by next to nothing, and Bi's in Bi₂Se₃ by over half.", "We haven't compared a gradient at W1 and W2 with measurement, so the known error doesn't cover it.", "The remaining notes are on the crystal's structure and ground state.", "r²SCAN puts Cu's and Ag's filled d levels too high, so such a compound's gap is typically 0.8 to 1.5 eV too narrow, and can close."], "caution": "Some of these results are doubtful; see the notes after them.", "structure": {"cell": {"a": 6.169, "b": 10.135, "c": 12.126}, "sites": [["Ag", "2a", 0, 0, 0], ["Ag", "2c", 0, 0.5, 0], ["Ag", "4e", 0, 0, 0.2818], ["Ag", "8h", 0.0118, 0.2456, 0.1489], ["W", "4f", 0, 0.5, 0.3558], ["W", "4g", 0.4858, 0.7262, 0], ["O", "4g", 0.296, 0.3896, 0], ["O", "4g", 0.3391, 0.916, 0], ["O", "8h", 0.1655, 0.6535, 0.3896], ["O", "8h", 0.1857, 0.4227, 0.2637], ["O", "8h", 0.1822, 0.1748, 0.3867]], "relaxed_in": "r²SCAN", "starting_structure": "a calculated one from the Materials Cloud three-dimensional crystals database, as copied in the data set Massive Atomic Diversity"}, "values": {"sites": {"Ag1": {"Vzz_1e21_V_per_m2": -12.5, "asymmetry": 0.48}, "Ag2": {"Vzz_1e21_V_per_m2": -14.6, "asymmetry": 0.14}, "Ag3": {"Vzz_1e21_V_per_m2": -11.0, "asymmetry": 0.53}, "Ag4": {"Vzz_1e21_V_per_m2": -11.1, "asymmetry": 0.36}, "W1": {"Vzz_1e21_V_per_m2": -16.3, "asymmetry": 0.66}, "W2": {"Vzz_1e21_V_per_m2": 20.6, "asymmetry": 0.38}, "O1": {"Vzz_1e21_V_per_m2": 2.95, "asymmetry": 0.46, "Vzz_axis": "towards a neighbouring W", "isotope": "17O", "quadrupole_coupling_size_MHz": 1.83, "highest_NQR_line_MHz": 0.528}, "O2": {"Vzz_1e21_V_per_m2": 2.67, "asymmetry": 0.41, "Vzz_axis": "at 29° to its shortest bond (to W)", "isotope": "17O", "quadrupole_coupling_size_MHz": 1.65, "highest_NQR_line_MHz": 0.48}, "O3": {"Vzz_1e21_V_per_m2": -4.44, "asymmetry": 0.47, "Vzz_axis": "at 79° to its shortest bond (to W)", "isotope": "17O", "quadrupole_coupling_size_MHz": 2.75, "highest_NQR_line_MHz": 0.792}, "O4": {"Vzz_1e21_V_per_m2": 3.23, "asymmetry": 0.57, "Vzz_axis": "at 73° to its shortest bond (to W)", "isotope": "17O", "quadrupole_coupling_size_MHz": 2.0, "highest_NQR_line_MHz": 0.568}, "O5": {"Vzz_1e21_V_per_m2": 2.56, "asymmetry": 0.95, "Vzz_axis": "at 71° to its shortest bond (to W)", "isotope": "17O", "quadrupole_coupling_size_MHz": 1.58, "highest_NQR_line_MHz": 0.423}}}, "ground_state": {"method": "r²SCAN", "program": "dft", "energy_above_hull_meV_per_atom": 0, "magnetic_order": "none"}, "notes_on_the_results": {"notes": ["By Löwdin's projections, O1's p orbital along the axis of Vzz holds 1.59 electrons, and the two across it 1.66 each on average; O3's p orbital along the axis of Vzz holds 1.73 electrons, and the two across it 1.63 each on average; O4's p orbital along the axis of Vzz holds 1.60 electrons, and the two across it 1.64 each on average. These counts move charge from anions to cations, so they compare only between sites with like neighbours, and to about 0.03 electron. In our tests an imbalance of under 0.2 electron followed the gradient poorly.", "Where the asymmetry is near 1, Vzz's sign and axis say little."]}, "run_times": {"this_property": ["r²SCAN single point with electric field gradients (56 atoms, 48 k-points): 33 s on 16 vCPUs (AMD EPYC).", "r²SCAN single point (56 atoms, 48 k-points): 90 s on 16 vCPUs (Intel Xeon).", "Together these used 33 vCPU-minutes."]}}